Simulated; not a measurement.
{"title": "The residual resistivity of W (bcc) with In on sites of W, 3.0 for each 100 of all its sites", "composition, at.%": {"W": 97.0, "In": 3.0}, "the perfect crystal": "W (bcc), Im-3m (229)", "series": ["The residual resistivity of W (bcc) with In on sites of W", "The residual resistivity of W (bcc) with defects, about 3 for each 100 of all the crystal's sites", "The residual resistivity of metals with In on sites of the host, about 3 for each 100 of all the crystal's sites"], "method": "The Kubo–Greenwood formula, summed by our own script on the levels and velocities of plane-wave PAW DFT in VASP 6.6.1, in r²SCAN, PBEsol and LDA, all on structures that PBEsol relaxed at 400 eV on 2×2×2 k-points. Each method has one self-consistent run on each cell, on 8 other inequivalent k-points, at 400 eV, with a Gaussian smearing of 0.1 eV and the PBE PAW datasets In and W. The runs have no spin, and no moments were tried. A periodic cell conducts perfectly by itself, so each one's conductivity, as a mean over directions, was summed with an added scattering rate η of 0.1 to 0.5 eV (a Lorentzian's half width), and fitted to 1/(ρ + aη) + cη. The result is the cells' mean ρ, and the extrapolation is our own. The atoms are at rest, so it leaves out phonons, as well as grain boundaries, surfaces, spin–orbit coupling and localisation beyond the cell.", "structures found by": "Three supercells of different shapes each had 200 W sites. In each, 6 random W atoms were replaced by In. Each cell was shaken and relaxed on the learned potential PET-MAD, and PBEsol then relaxed its atoms and its cell. The disorder is frozen in, and wasn't annealed. We didn't calculate whether the crystal would hold so much, or would hold it in this form, so a real film may instead have other defects, clusters or a second phase.", "our tests": "We compared about 680 of our results with about 3 defects for each 100 sites, in PBEsol, with the dilute limit by another method and program, which they needn't match exactly. In hosts with ample carriers, about 530 defects with no spin gave a median of 0.99 times that limit, with four fifths between 0.78 and 1.22 times, and all between 0.3 and 2.5. Another 70 weak scatterers, whose limit is under 5 µΩ·cm, gave 0.8 to 2.3 times, and 34 that were run with spin 0.2 to 1.9. In semimetals and other hosts with few carriers, 46 gave 0.1 to 3.3 times. That leaves out the cases that we call unresolved and ten whose guests lay in another place, and no larger amount was compared. The functionals share these errors, so their spread is no bound on them.", "lab check": "This method narrowly passed its lab check on crystals. r²SCAN (or PBEsol, for three with moments) was off by a factor of 1.32 on average, where our limit for passing is 1.35, against the measured residual resistivities of 21 crystals with 2 to 26% of vacancies or solutes. It gave 0.6 to 1.3 times the measured value, but 3.5 times for one nitride whose perfect crystal is unstable. It put in the right order all ten pairs that differ only in amount, and whose measured values differ by over 20%. None had interstitials or exchanged atoms, and none was of NiAl, TiN, Ru, Mo, Rh or Ir.", "doubts": ["Spin–orbit coupling, which these values lack, raised the resistivity of a lone defect of their sort by 42% in our other runs."], "results": {"r²SCAN": {"the residual resistivity, in µΩ·cm": 30.9, "the same from each cell alone, µΩ·cm": [32.2, 28.2, 32.4], "the same from η of 0.2 to 0.6 eV, µΩ·cm": 35.4, "the same for the perfect crystal, which should give zero, µΩ·cm": 0.1, "states at the Fermi level, per eV and atom": 0.39, "the perfect crystal's states there": 0.4}, "PBEsol": {"the residual resistivity, in µΩ·cm": 26.5, "the same from each cell alone, µΩ·cm": [25.3, 26.5, 27.6], "the same from η of 0.2 to 0.6 eV, µΩ·cm": 30.2, "the same for the perfect crystal, which should give zero, µΩ·cm": 0.1, "states at the Fermi level, per eV and atom": 0.43, "the perfect crystal's states there": 0.44}, "LDA": {"the residual resistivity, in µΩ·cm": 25.3, "the same from each cell alone, µΩ·cm": [24.3, 25.2, 26.5], "the same from η of 0.2 to 0.6 eV, µΩ·cm": 28.6, "the same for the perfect crystal, which should give zero, µΩ·cm": 0.1, "states at the Fermi level, per eV and atom": 0.44, "the perfect crystal's states there": 0.45}}, "the methods' range, as % of their mean": 20, "the resistivity over the number of defects for each 100 of all the sites, µΩ·cm": {"r²SCAN": 10, "PBEsol": 8.8, "LDA": 8.4}, "each element's rough share of the states at the Fermi level within the atoms' spheres, in r²SCAN, %": {"W": 99, "In": 1}, "the relaxed cells, in PBEsol": {"density, g/cm³": 19.3, "the perfect crystal's density, g/cm³": 19.7, "swelling over the perfect crystal with as many sites, % by volume (unsure by 0.5 points or more)": 0.7, "the largest principal strain of any cell against the perfect crystal, at equal volumes, % (unsure by up to 2 points)": 0.1, "rms move of the atoms from their sites, Å": 0.04, "shortest and typical distance from an atom of the first element to the nearest of the second, Å": {"In–In": [2.79, 5.36], "In–W": [2.76, 2.78], "W–W": [2.6, 2.7]}}, "the first cell": {"vectors, Å": [[-3.149, -6.303, -12.611], [3.151, -12.605, 6.304], [-14.184, -1.574, 4.731]], "atoms, Å": [["In", -7.88, -11.03, -4.73], ["In", -9.46, -15.75, 0.0], ["In", -4.72, -11.02, 1.57], ["In", -12.6, -6.3, 3.15], ["In", -9.48, -3.18, 3.17], ["In", -7.87, -1.56, 1.56], ["W", -9.51, -18.88, -3.12], ["W", -7.87, -17.34, -4.75], ["W", -6.3, -15.76, -6.3], ["W", -6.26, -18.87, -3.12], ["W", -4.72, -17.32, -4.73], ["W", -3.15, -15.76, -6.31], ["W", -1.58, -14.18, -7.88], ["W", -1.57, -17.34, -4.73], ["W", -14.19, -14.18, -4.71], ["W", -12.61, -12.61, -6.28], ["W", -14.19, -17.33, -1.57], ["W", -12.62, -15.76, -3.16], ["W", -11.04, -14.19, -4.74], ["W", -9.49, -12.65, -6.34], ["W", -7.86, -11.03, -7.87], ["W", -6.29, -9.45, -9.47], ["W", -4.73, -7.88, -11.03], ["W", -12.62, -18.91, 0.01], ["W", -11.08, -17.35, -1.61], ["W", -9.46, -15.76, -3.14], ["W", -7.88, -14.18, -4.73], ["W", -6.26, -12.65, -6.34], ["W", -4.72, -11.03, -7.89], ["W", -3.15, -9.46, -9.45], ["W", -7.84, -17.35, -1.61], ["W", -6.3, -15.75, -3.16], ["W", -4.72, -14.19, -4.73], ["W", -3.14, -12.61, -6.3], ["W", -1.57, -11.03, -7.89], ["W", -4.71, -17.33, -1.58], ["W", -3.15, -15.75, -3.15], ["W", -1.57, -14.18, -4.72], ["W", -0.01, -15.76, -3.15], ["W", -15.77, -9.45, -6.28], ["W", -14.22, -7.85, -7.84], ["W", -14.18, -11.03, -4.71], ["W", -12.62, -9.44, -6.31], ["W", -10.99, -7.85, -7.85], ["W", -14.19, -14.18, -1.57], ["W", -12.62, -12.6, -3.15], ["W", -11.02, -11.03, -4.71], ["W", -9.49, -9.41, -6.32], ["W", -7.86, -7.87, -7.88], ["W", -6.29, -6.3, -9.45], ["W", -12.6, -15.76, 0.01], ["W", -11.07, -14.15, -1.61], ["W", -9.5, -12.64, -3.12], ["W", -6.26, -9.41, -6.35], ["W", -4.72, -7.88, -7.89], ["W", -3.15, -6.3, -9.46], ["W", -11.07, -17.37, 1.61], ["W", -7.84, -14.15, -1.61], ["W", -6.26, -12.64, -3.13], ["W", -4.74, -11.03, -4.72], ["W", -3.14, -9.46, -6.3], ["W", -1.58, -7.88, -7.87], ["W", -7.84, -17.37, 1.61], ["W", -6.31, -15.77, -0.01], ["W", -4.71, -14.19, -1.58], ["W", -3.14, -12.6, -3.16], ["W", -1.58, -11.03, -4.73], ["W", -3.15, -15.76, 0.0], ["W", -1.57, -14.19, -1.58], ["W", -0.01, -12.61, -3.16], ["W", 0.0, -15.76, 0.0], ["W", -14.18, -7.89, -4.72], ["W", -12.61, -6.28, -6.29], ["W", -14.18, -11.03, -1.57], ["W", -12.62, -9.46, -3.16], ["W", -11.04, -7.88, -4.72], ["W", -9.45, -6.3, -6.3], ["W", -12.62, -12.6, 0.0], ["W", -11.04, -11.02, -1.57], ["W", -9.49, -9.41, -3.11], ["W", -7.88, -7.89, -4.73], ["W", -6.3, -6.3, -6.3], ["W", -4.72, -4.73, -7.88], ["W", -12.62, -15.75, 3.17], ["W", -11.08, -14.14, 1.62], ["W", -9.47, -12.62, 0.01], ["W", -7.88, -11.02, -1.6], ["W", -6.25, -9.42, -3.12], ["W", -4.71, -7.87, -4.73], ["W", -3.15, -6.31, -6.3], ["W", -9.46, -15.76, 3.14], ["W", -7.84, -14.15, 1.62], ["W", -6.34, -12.64, -0.03], ["W", -4.72, -11.03, -1.55], ["W", -3.14, -9.45, -3.16], ["W", -1.58, -7.88, -4.73], ["W", -6.3, -15.76, 3.15], ["W", -4.71, -14.16, 1.58], ["W", -3.11, -12.64, -0.04], ["W", -1.56, -11.03, -1.58], ["W", -14.18, -11.04, 1.58], ["W", -1.56, -14.19, 1.57], ["W", 0.01, -12.61, 0.0], ["W", 1.57, -14.18, 1.57], ["W", -15.76, -6.3, -3.15], ["W", -14.19, -7.88, -1.59], ["W", -12.61, -6.31, -3.13], ["W", -12.61, -9.46, -0.01], ["W", -11.03, -7.87, -1.58], ["W", -9.45, -6.3, -3.15], ["W", -7.86, -4.72, -4.73], ["W", -12.61, -12.59, 3.16], ["W", -11.03, -11.03, 1.58], ["W", -9.46, -9.47, 0.0], ["W", -7.88, -7.87, -1.57], ["W", -6.3, -6.3, -3.15], ["W", -4.72, -4.73, -4.73], ["W", -11.03, -14.18, 4.74], ["W", -9.47, -12.6, 3.16], ["W", -7.87, -11.02, 1.57], ["W", -6.34, -9.41, -0.03], ["W", -4.72, -7.87, -1.59], ["W", -3.16, -6.31, -3.15], ["W", -1.58, -4.73, -4.74], ["W", -9.48, -15.75, 6.28], ["W", -7.89, -14.18, 4.72], ["W", -6.34, -12.64, 3.18], ["W", -3.11, -9.41, -0.04], ["W", -1.58, -7.88, -1.58], ["W", -4.72, -14.18, 4.74], ["W", -3.11, -12.65, 3.18], ["W", -1.59, -11.03, 1.58], ["W", 0.01, -9.46, 0.0], ["W", -1.56, -14.18, 4.72], ["W", 0.01, -12.61, 3.15], ["W", 1.57, -11.03, 1.57], ["W", -14.18, -4.73, -1.57], ["W", -14.22, -7.91, 1.54], ["W", -12.61, -6.3, 0.01], ["W", -11.03, -4.73, -1.59], ["W", -12.61, -9.44, 3.16], ["W", -10.99, -7.93, 1.53], ["W", -9.45, -6.32, -0.02], ["W", -7.88, -4.73, -1.6], ["W", -6.3, -3.16, -3.16], ["W", -11.04, -11.04, 4.73], ["W", -9.47, -9.45, 3.15], ["W", -7.88, -7.88, 1.58], ["W", -6.3, -6.3, -0.01], ["W", -4.72, -4.73, -1.58], ["W", -3.16, -3.15, -3.15], ["W", -11.04, -14.17, 7.88], ["W", -9.47, -12.6, 6.31], ["W", -7.89, -11.03, 4.73], ["W", -6.34, -9.42, 3.2], ["W", -4.72, -7.89, 1.57], ["W", -3.16, -6.29, 0.0], ["W", -1.56, -4.73, -1.58], ["W", -7.92, -14.13, 7.84], ["W", -6.34, -12.57, 6.27], ["W", -4.72, -11.02, 4.71], ["W", -3.11, -9.42, 3.19], ["W", -1.57, -7.87, 1.58], ["W", -0.04, -6.34, 0.04], ["W", -3.1, -12.56, 6.27], ["W", -1.56, -11.02, 4.73], ["W", 0.02, -9.46, 3.15], ["W", 0.01, -12.6, 6.3], ["W", 1.57, -11.03, 4.73], ["W", -14.23, -4.69, 1.54], ["W", -11.03, -4.72, 1.48], ["W", -9.5, -3.19, -0.04], ["W", -12.61, -9.46, 6.32], ["W", -10.99, -7.93, 4.77], ["W", -9.47, -6.29, 3.16], ["W", -7.82, -4.76, 1.53], ["W", -6.26, -3.18, -0.04], ["W", -11.03, -11.03, 7.88], ["W", -9.45, -9.46, 6.31], ["W", -7.88, -7.89, 4.73], ["W", -6.3, -6.31, 3.14], ["W", -4.71, -4.74, 1.58], ["W", -3.15, -3.15, 0.0], ["W", -1.58, -1.57, -1.57], ["W", -9.48, -12.61, 9.46], ["W", -7.88, -11.01, 7.88], ["W", -6.3, -9.45, 6.32], ["W", -4.72, -7.87, 4.73], ["W", -3.15, -6.29, 3.14], ["W", -1.58, -4.73, 1.58], ["W", -0.05, -3.11, 0.04], ["W", -1.57, -7.88, 4.73], ["W", 0.0, -6.31, 3.16], ["W", -12.6, -3.17, 3.16], ["W", -12.62, -6.31, 6.3], ["W", -11.04, -4.73, 4.83], ["W", -7.84, -4.77, 4.77], ["W", -6.26, -3.19, 3.18], ["W", -4.73, -1.58, 1.57], ["W", -0.01, -18.9, -6.31]]}, "run_times": ["relaxations with the learned potential PET-MAD, and not DFT, 4 runs (200 atoms): 24 to 29 s each on 4 vCPUs (AMD EPYC, Intel Xeon).", "PBEsol relaxation, in VASP, 4 runs (200 atoms): 775 to 2,265 s each on 32 vCPUs (AMD EPYC).", "r²SCAN single point with optical matrix elements, in VASP, 6 runs (200 atoms): 2,029 to 3,057 s each on 32 vCPUs (AMD EPYC, Intel Xeon).", "PBEsol single point with optical matrix elements, in VASP, 6 runs (200 atoms): 1,462 to 5,309 s each on 32 vCPUs (AMD EPYC, Intel Xeon).", "LDA single point with optical matrix elements, in VASP, 6 runs (200 atoms): 1,051 to 3,058 s each on 32 vCPUs (AMD EPYC, Intel Xeon)."]}